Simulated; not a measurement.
{"material": "amorphous La₁O₁.₀₉N₀.₂₇ on monolayer WS₂", "family": "amorphous insulators on monolayer channels", "design": {"channel": "WS2", "host": "La", "guest": null, "share": 0.1, "nitrogen": 0.2}, "what": "one periodic stack of partly crystallised La₁O₁.₀₉N₀.₂₇ and monolayer WS₂, with two interfaces", "formula": "La42W12H8N12O49S24", "method": "A stack is periodic, with one perfect trigonal prismatic sheet of 12 formula units between the two faces of a film of the insulator. The film was melted and quenched alone by the learned potential PET-MAD, with every mass set to 25 u, and four hydrogens on each face, which extra anions balance (two H₂O in an oxide). Restraints kept it within 21 Å, the anions apart, and each hydrogen on an anion near its face. That potential, with D3's dispersion, laid the sheet on the film and set the stack's height. Then r²SCAN+rVV10 relaxed its atoms for up to about eight steps at Γ, and r²SCAN at one other k-point lined up the sheet and the film's middle by the potentials at their atoms. The insulator's edges are medians over 6 cells of the glass alone, which PET-MAD quenched and r²SCAN relaxed. They are from PBE0 with 1/ε∞ of exact exchange, in one snapshot of PET-MAD's zero-point and 300 K vibrations. The sheet is cut from the 2H crystal, as r²SCAN+rVV10 relaxes that. Its edges are the free sheet's in HSE06, each moved as spin–orbit coupling moves r²SCAN's. The code is our DFT code, but for the crystal, the spin–orbit shifts and the glass's ε∞, which are VASP's.", "check_against_measurements": {"summary": "This method failed its check, against 20 barriers for holes by photoemission on MoS₂ and WS₂ of one or more layers. A change of insulator was 1.31 eV off (root mean square), where 0.5 was allowed and predicting no change gives 1.28. The values were 1.0 eV off, and the worst, one each of TiO₂ and ZnO, 2.5 eV. Three changes of channel on silica were 0.95 eV off, against 0.57. Six conduction edges by internal photoemission were from 0.4 eV too low to 1.4 eV too high. These figures are from before hydrogen was tethered to the anions in the melt. The channel's gap, which the barrier for electrons subtracts, is unchecked, as are the density, the permittivity and the bonds.", "properties": {}}, "caveats": ["The barriers rest on the dipoles of the film's faces, which the potential and the assumed amount of hydrogen set, and the standard errors leave that out. The potential feels no long-range field, and nothing keeps a film unpolarised. So a stack's barriers are for the film's middle, between faces whose own can differ by 2 eV. An insulator that is grown on a sheet may meet it quite differently, and its screening of the sheet's gap isn't included.", "A stack has a gap if r²SCAN gives it over 0.3 eV at its one k-point. The others are averaged in, and the mean is unsound if they are the majority.", "By our own rule, a cell is partly crystallised if its cations' strongest Bragg peak is over half a perfect crystal's. Glassy ones have 0.15 to 0.4 of it, and some lie between.", "The hybrid's gaps of these glasses can miss those of real films by about 2 eV either way. Silica's is 9.9 eV against a measured 8.9 (Afanas'ev and Stesmans, 2000).", "The quick quench leaves defects in some films, such as molecules of water, or silicon with under four anions."], "this_stack": {"electron_barrier_ev": null, "hole_barrier_ev": null, "r2scan_gap_at_one_k_point_ev": 0.075}, "mean_of_all_stacks": {"electron_barrier_ev": null, "hole_barrier_ev": null, "percent_with_a_gap": 0.0}, "partly_crystallised": true, "strongest_bragg_peak_of_the_cations": 0.603, "closest_pair_across_without_hydrogen": {"atoms": "S–O", "angstrom": 2.76}, "hydrogens_on_no_anion": 0, "quench_ps": 15.0, "structure_from_learned_potential": {"lattice_angstrom": [[10.97, 0.0, 0.0], [-5.485, 9.5, 0.0], [0.0, 0.0, 25.986]], "sites_fractional": [["W", 0.1483, 0.6544, 0.0519], ["S", 0.8146, 0.3205, 0.9924], ["S", 0.8129, 0.3217, 0.1122], ["W", 0.3128, 0.9875, 0.0517], ["S", 0.98, 0.6537, 0.9914], ["S", 0.9809, 0.6546, 0.11], ["W", 0.1419, 0.1488, 0.0517], ["S", 0.8116, 0.8198, 0.9914], ["S", 0.8135, 0.8209, 0.1124], ["W", 0.3133, 0.4895, 0.052], ["S", 0.9785, 0.1534, 0.992], ["S", 0.9785, 0.153, 0.1123], ["W", 0.4797, 0.8207, 0.0515], ["S", 0.1471, 0.488, 0.9923], ["S", 0.1472, 0.4875, 0.1129], ["W", 0.4808, 0.3199, 0.0515], ["S", 0.1467, 0.9869, 0.9908], ["S", 0.1456, 0.9859, 0.1121], ["W", 0.6457, 0.6555, 0.0523], ["S", 0.3106, 0.3188, 0.994], ["S", 0.3103, 0.3167, 0.1093], ["W", 0.8124, 0.9868, 0.0517], ["S", 0.4795, 0.6533, 0.9911], ["S", 0.4797, 0.6557, 0.1119], ["W", 0.6463, 0.1542, 0.0517], ["S", 0.3134, 0.821, 0.9914], ["S", 0.3139, 0.8216, 0.1124], ["W", 0.8126, 0.487, 0.0516], ["S", 0.4804, 0.1544, 0.9912], ["S", 0.4805, 0.155, 0.1121], ["W", 0.9801, 0.8217, 0.0512], ["S", 0.6455, 0.4897, 0.9924], ["S", 0.6461, 0.4879, 0.1113], ["W", 0.9806, 0.3209, 0.0526], ["S", 0.6461, 0.9881, 0.9912], ["S", 0.6464, 0.9878, 0.1116], ["O", 0.6585, 0.3291, 0.7], ["La", 0.9226, 0.7018, 0.4009], ["La", 0.0609, 0.3403, 0.5666], ["O", 0.0488, 0.7921, 0.3207], ["O", 0.8846, 0.6157, 0.6941], ["O", 0.627, 0.5316, 0.6344], ["O", 0.4448, 0.325, 0.3005], ["O", 0.4161, 0.4687, 0.2057], ["La", 0.4446, 0.6706, 0.5046], ["O", 0.8348, 0.2984, 0.5294], ["La", 0.8438, 0.7863, 0.273], ["O", 0.7306, 0.7236, 0.426], ["N", 0.0796, 0.2528, 0.6457], ["O", 0.5222, 0.3215, 0.7999], ["La", 0.6256, 0.5297, 0.8567], ["La", 0.9976, 0.0003, 0.5084], ["O", 0.2987, 0.5409, 0.5702], ["O", 0.9778, 0.3819, 0.3558], ["O", 0.8084, 0.0463, 0.4667], ["La", 0.2458, 0.8545, 0.2777], ["O", 0.911, 0.2659, 0.7311], ["La", 0.5472, 0.1662, 0.8515], ["La", 0.8465, 0.4383, 0.7556], ["O", 0.3382, 0.9263, 0.6299], ["O", 0.3627, 0.0015, 0.3407], ["O", 0.4439, 0.7626, 0.4149], ["La", 0.5588, 0.5411, 0.368], ["O", 0.7866, 0.27, 0.8286], ["La", 0.9252, 0.5147, 0.2896], ["O", 0.1251, 0.979, 0.247], ["O", 0.7983, 0.5661, 0.5489], ["O", 0.5805, 0.8974, 0.691], ["La", 0.7542, 0.3957, 0.6175], ["O", 0.8599, 0.4942, 0.4475], ["La", 0.3969, 0.3909, 0.5967], ["La", 0.3436, 0.0347, 0.5539], ["O", 0.5296, 0.1218, 0.4816], ["O", 0.5987, 0.7912, 0.5702], ["O", 0.0411, 0.3323, 0.8881], ["O", 0.3796, 0.7494, 0.8543], ["La", 0.0999, 0.7465, 0.6566], ["O", 0.7077, 0.1245, 0.3712], ["O", 0.5041, 0.5989, 0.7942], ["O", 0.1472, 0.7338, 0.4361], ["La", 0.2799, 0.2996, 0.4549], ["La", 0.4927, 0.0897, 0.6934], ["N", 0.843, 0.6049, 0.2229], ["La", 0.1616, 0.4224, 0.7116], ["La", 0.8244, 0.0773, 0.6705], ["La", 0.1356, 0.0952, 0.3328], ["O", 0.1254, 0.4075, 0.4648], ["N", 0.7703, 0.5573, 0.334], ["O", 0.0881, 0.5348, 0.8095], ["N", 0.4603, 0.9941, 0.7786], ["O", 0.2051, 0.6317, 0.2966], ["O", 0.1299, 0.0675, 0.4245], ["La", 0.0256, 0.6401, 0.5236], ["O", 0.4994, 0.3298, 0.4144], ["La", 0.2951, 0.4677, 0.2782], ["O", 0.3909, 0.5341, 0.6745], ["La", 0.6799, 0.051, 0.5429], ["La", 0.9144, 0.4757, 0.8803], ["La", 0.8754, 0.2848, 0.4394], ["N", 0.0569, 0.8525, 0.5636], ["N", 0.1696, 0.2968, 0.7852], ["O", 0.8821, 0.0508, 0.5734], ["O", 0.4738, 0.4709, 0.506], ["O", 0.5251, 0.2696, 0.574], ["O", 0.3058, 0.4411, 0.3706], ["La", 0.2714, 0.1544, 0.778], ["O", 0.6813, 0.3805, 0.8961], ["La", 0.5981, 0.4249, 0.2338], ["O", 0.7167, 0.2918, 0.2734], ["La", 0.5305, 0.4556, 0.7185], ["La", 0.6338, 0.3801, 0.493], ["La", 0.1928, 0.5643, 0.3918], ["O", 0.026, 0.5358, 0.6031], ["N", 0.8492, 0.6083, 0.8173], ["La", 0.9307, 0.1776, 0.8109], ["N", 0.1281, 0.9155, 0.7366], ["La", 0.3739, 0.9276, 0.4315], ["N", 0.8875, 0.9884, 0.3288], ["La", 0.4105, 0.7338, 0.6366], ["La", 0.8701, 0.1838, 0.3001], ["O", 0.8004, 0.9495, 0.7793], ["La", 0.7788, 0.7419, 0.5973], ["La", 0.5659, 0.2305, 0.3461], ["O", 0.6876, 0.1462, 0.6252], ["O", 0.381, 0.3775, 0.8831], ["O", 0.8886, 0.8949, 0.6675], ["O", 0.3796, 0.8497, 0.5193], ["La", 0.2684, 0.4883, 0.8443], ["La", 0.5574, 0.8384, 0.7765], ["O", 0.2334, 0.6832, 0.708], ["O", 0.2745, 0.003, 0.8558], ["N", 0.3483, 0.2265, 0.6902], ["La", 0.1291, 0.0744, 0.6444], ["La", 0.7052, 0.9099, 0.3947], ["O", 0.1023, 0.2531, 0.2821], ["N", 0.5831, 0.6553, 0.2866], ["N", 0.209, 0.1885, 0.5411], ["La", 0.8894, 0.7965, 0.7513], ["La", 0.221, 0.7994, 0.7918], ["H", 0.558, 0.7004, 0.2567], ["H", 0.1452, 0.0364, 0.2166], ["H", 0.3608, 0.4197, 0.1757], ["H", 0.8748, 0.612, 0.1856], ["H", 0.2227, 0.9948, 0.8868], ["H", 0.3558, 0.338, 0.9173], ["H", 0.3877, 0.7917, 0.8876], ["H", 0.0358, 0.2861, 0.9204]]}, "structure_after_r2scan": {"lattice_angstrom": [[10.97, 0.0, 0.0], [-5.485, 9.5, 0.0], [0.0, 0.0, 25.986]], "sites_fractional": [["W", 0.1129, 0.6477, 0.0503], ["S", 0.7813, 0.3131, 0.991], ["S", 0.7785, 0.3141, 0.1117], ["W", 0.2779, 0.9799, 0.0496], ["S", 0.9453, 0.6466, 0.9893], ["S", 0.9464, 0.6489, 0.109], ["W", 0.1091, 0.1427, 0.0497], ["S", 0.7763, 0.8124, 0.9901], ["S", 0.7799, 0.813, 0.1115], ["W", 0.2798, 0.482, 0.0508], ["S", 0.9416, 0.1449, 0.9913], ["S", 0.9451, 0.1449, 0.1115], ["W", 0.4452, 0.8124, 0.0504], ["S", 0.1116, 0.4805, 0.9911], ["S", 0.1133, 0.4819, 0.1116], ["W", 0.4457, 0.3136, 0.0496], ["S", 0.1118, 0.9794, 0.9887], ["S", 0.1116, 0.9788, 0.1103], ["W", 0.6112, 0.6471, 0.0515], ["S", 0.2767, 0.3131, 0.9902], ["S", 0.2753, 0.3096, 0.1084], ["W", 0.777, 0.9784, 0.0511], ["S", 0.446, 0.6463, 0.99], ["S", 0.4446, 0.6469, 0.1116], ["W", 0.6135, 0.1479, 0.0505], ["S", 0.2793, 0.8132, 0.9897], ["S", 0.2789, 0.8146, 0.1107], ["W", 0.779, 0.4793, 0.05], ["S", 0.4468, 0.1473, 0.9894], ["S", 0.4449, 0.147, 0.1102], ["W", 0.9454, 0.8146, 0.0496], ["S", 0.6127, 0.4824, 0.9903], ["S", 0.6124, 0.4787, 0.1105], ["W", 0.9452, 0.3133, 0.0519], ["S", 0.6116, 0.9798, 0.9901], ["S", 0.6106, 0.9796, 0.1112], ["O", 0.6565, 0.3232, 0.6965], ["La", 0.9458, 0.7247, 0.4037], ["La", 0.0701, 0.3472, 0.5659], ["O", 0.0721, 0.7998, 0.3222], ["O", 0.8853, 0.6101, 0.702], ["O", 0.6348, 0.5351, 0.6338], ["O", 0.4602, 0.3399, 0.3043], ["O", 0.4073, 0.4394, 0.2014], ["La", 0.4586, 0.6853, 0.5026], ["O", 0.8527, 0.3162, 0.5318], ["La", 0.868, 0.7977, 0.274], ["O", 0.7475, 0.7343, 0.429], ["N", 0.0795, 0.256, 0.6469], ["O", 0.5757, 0.3431, 0.7966], ["La", 0.6386, 0.5277, 0.8575], ["La", 0.0124, 0.008, 0.508], ["O", 0.3037, 0.5565, 0.5659], ["O", 0.9895, 0.3901, 0.3546], ["O", 0.8353, 0.0614, 0.4662], ["La", 0.2685, 0.864, 0.2791], ["O", 0.9024, 0.2616, 0.7324], ["La", 0.5484, 0.1666, 0.8526], ["La", 0.8238, 0.4205, 0.7597], ["O", 0.339, 0.9214, 0.632], ["O", 0.3799, 0.0234, 0.3411], ["O", 0.4609, 0.7816, 0.4146], ["La", 0.5771, 0.5577, 0.3702], ["O", 0.792, 0.2634, 0.8369], ["La", 0.9434, 0.5288, 0.2928], ["O", 0.15, 0.99, 0.2467], ["O", 0.8124, 0.5777, 0.5491], ["O", 0.583, 0.8944, 0.6917], ["La", 0.7607, 0.3961, 0.617], ["O", 0.8808, 0.5122, 0.4466], ["La", 0.4087, 0.4037, 0.5919], ["La", 0.343, 0.0325, 0.5586], ["O", 0.6018, 0.1609, 0.4611], ["O", 0.6041, 0.7938, 0.5705], ["O", 0.0616, 0.3194, 0.8898], ["O", 0.3871, 0.7302, 0.8556], ["La", 0.0996, 0.7484, 0.661], ["O", 0.7284, 0.1267, 0.3645], ["O", 0.5142, 0.5899, 0.7935], ["O", 0.1697, 0.7518, 0.4415], ["La", 0.289, 0.3123, 0.454], ["La", 0.4962, 0.0839, 0.6952], ["N", 0.868, 0.6214, 0.2197], ["La", 0.1564, 0.4259, 0.7107], ["La", 0.8243, 0.0722, 0.6707], ["La", 0.1645, 0.1038, 0.3338], ["O", 0.1332, 0.4167, 0.4642], ["N", 0.7897, 0.5807, 0.3347], ["O", 0.0946, 0.5185, 0.8135], ["N", 0.4731, 0.9973, 0.7829], ["O", 0.2234, 0.6397, 0.2966], ["O", 0.1564, 0.0743, 0.4256], ["La", 0.0351, 0.6402, 0.5253], ["O", 0.5099, 0.3465, 0.414], ["La", 0.3153, 0.4774, 0.2804], ["O", 0.3873, 0.5313, 0.6725], ["La", 0.6915, 0.0608, 0.5409], ["La", 0.9268, 0.4705, 0.8825], ["La", 0.8781, 0.2903, 0.4382], ["N", 0.0775, 0.8633, 0.5648], ["N", 0.1754, 0.2911, 0.7802], ["O", 0.887, 0.0417, 0.5762], ["O", 0.4838, 0.484, 0.5047], ["O", 0.5321, 0.2713, 0.5677], ["O", 0.3245, 0.4627, 0.3734], ["La", 0.2738, 0.1445, 0.7788], ["O", 0.6881, 0.382, 0.9032], ["La", 0.6152, 0.4436, 0.2393], ["O", 0.7325, 0.3117, 0.274], ["La", 0.5278, 0.4508, 0.7158], ["La", 0.65, 0.3963, 0.4907], ["La", 0.2024, 0.5771, 0.3939], ["O", 0.036, 0.5424, 0.609], ["N", 0.8662, 0.6096, 0.826], ["La", 0.9344, 0.1767, 0.8096], ["N", 0.1312, 0.9083, 0.7455], ["La", 0.3976, 0.9503, 0.4314], ["N", 0.9088, 0.9939, 0.3294], ["La", 0.4123, 0.7354, 0.6357], ["La", 0.8913, 0.1899, 0.2981], ["O", 0.8006, 0.9462, 0.7811], ["La", 0.787, 0.7504, 0.5966], ["La", 0.5885, 0.244, 0.35], ["O", 0.6893, 0.1423, 0.6241], ["O", 0.379, 0.3188, 0.871], ["O", 0.9009, 0.8916, 0.6697], ["O", 0.4295, 0.8967, 0.5191], ["La", 0.2787, 0.4709, 0.8412], ["La", 0.5563, 0.8313, 0.7765], ["O", 0.2424, 0.6901, 0.7128], ["O", 0.28, 0.9864, 0.861], ["N", 0.3502, 0.2148, 0.691], ["La", 0.1314, 0.081, 0.6422], ["La", 0.7265, 0.9237, 0.395], ["O", 0.1272, 0.2607, 0.2832], ["N", 0.5994, 0.658, 0.2801], ["N", 0.2134, 0.2016, 0.5419], ["La", 0.892, 0.7933, 0.7549], ["La", 0.2174, 0.7844, 0.7957], ["H", 0.5759, 0.7068, 0.2509], ["H", 0.17, 0.0563, 0.2193], ["H", 0.332, 0.3487, 0.1903], ["H", 0.8883, 0.5679, 0.1918], ["H", 0.221, 0.98, 0.8896], ["H", 0.338, 0.2757, 0.9035], ["H", 0.392, 0.7893, 0.8838], ["H", 0.0529, 0.2618, 0.919]]}, "definitions": "The barrier for holes is the channel's valence edge less the insulator's, and that for electrons is the insulator's conduction edge less the channel's. By our own rule, the glass's valence edge passes over one filled level for every 20 anions, which in oxides usually puts it 0.2 to 0.7 eV under the highest, and with nitrogen can put it further. Its conduction edge passes over up to as many empty levels that are spread over fewer than ten atoms.", "notes_on_the_results": {"why_null": "Most of this design's stacks have no gap, so charge can cross their interfaces and pin the line-up. The mean barriers are left null, as are those of each stack with no gap."}, "run_times": ["r²SCAN and HSE06 on the channel in our DFT code, 2 runs (3 to 12 atoms): 22 to 28 s each on 16 vCPUs (AMD EPYC, Intel Xeon).", "melt, quench and vibrations of the glass with PET-MAD, 6 runs (92 atoms): 1,346 to 2,414 s each on 4 vCPUs (AMD EPYC).", "r²SCAN relaxation of the glass in our DFT code, 6 runs (92 atoms): 142 to 926 s each on 16 vCPUs (AMD EPYC, Intel Xeon).", "levels of the glass in our DFT code, once with HSE06 and twice with dielectric-dependent PBE0, 6 runs (92 atoms): 283 to 610 s each on 16 vCPUs (AMD EPYC, Intel Xeon).", "melt and quench of the film with PET-MAD, 16 runs (111 atoms): 1,214 to 1,826 s each on 4 vCPUs (AMD EPYC).", "relaxation of the sheet on the film with PET-MAD and D3, 16 runs (147 atoms): 269 to 504 s each on 4 vCPUs (AMD EPYC).", "r²SCAN+rVV10 relaxation of the stack in our DFT code, 16 runs (147 atoms): 82 to 388 s each on 16 vCPUs (AMD EPYC, Intel Xeon)."]}